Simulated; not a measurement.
{"formula": "Yb2Si5N8", "space_group": "Cc", "property": "relaxed structure and formation energy", "method": {"name": "r²SCAN", "program": "our DFT code", "known_error": "On compounds other than oxides and halides in our tests, it missed measured formation enthalpies by 0.06 eV per atom and volumes by 1.6% on average. Its competing phases and elements may have used any of our builds. Put on one zero, their energies agreed within 0.13 meV per atom in nine of ten, but about one magnetic run in fifty ended in another state."}, "notes": ["A learned potential took the relaxation's first steps, and DFT finished it. No distortion of lower symmetry was looked for, except any that an order of spins or orbitals brings, so the crystal may be unstable against one.", "The values with spin–orbit coupling rest on a further run, with no atom moved. All the others leave it out. In our tests on six compounds, our DFT code and VASP differed by 0.01 eV per atom on average in the coupling's effect on the formation energy.", "The hull is built from a list of measured and predicted phases of these elements, in the same method. Most of those were relaxed by a learned potential and then loosely by DFT, which in a few left the potential's cell as it was.", "A label such as Yb1 counts that element's sites, in the structure's order.", "The formation energy is relative to fcc Yb, diamond Si and N₂ molecules.", "r²SCAN binds trivalent Yb too weakly, by about 0.6 eV for each Yb atom beyond its usual error, and divalent YbCl₂ by 0.4, in our tests against measurement.", "Its two gaps alone don't show whether spin–orbit coupling has inverted the bands.", "With spin–orbit coupling a gap in r²SCAN is usually too narrow, unless the bands are inverted, so it needn't be nearer the real one than the gap without."], "caution": "Some of these results are doubtful; see the notes after them.", "values": {"formation_energy_eV_per_atom": -1.379, "energy_above_hull_meV_per_atom": 1, "cohesive_energy_eV_per_atom": 5.76, "band_gap_eV": 0.35, "gap_is_direct": false, "least_direct_gap_eV": 0.36, "density_g_per_cm3": 5.52, "volume_Å3_per_atom": 12.0, "magnetic_order": "none", "formation_energy_with_spin_orbit_eV_per_atom": -1.367, "band_gap_with_spin_orbit_eV": 0.09, "least_direct_gap_with_spin_orbit_eV": 0.1, "dimensions_of_bonding": 3, "is_polar": true, "nearest_neighbours_Å": {"Si–N": 1.67, "Yb–N": 2.32}, "neighbours": {"Yb1": "9 N (5 at 2.32 to 2.64 and 4 at 2.96 to 3.45 Å), 5 Si at 3.08 to 3.30 Å and 2 Yb at 3.34 and 3.50 Å [2 more N at 3.80 to 3.92 Å]", "Yb2": "9 N at 2.38 to 3.43 Å, 5 Si at 3.12 to 3.37 Å and 2 Yb at 3.34 and 3.50 Å [4 more N at 3.93 to 4.04 Å]", "Si1": "4 N (2 at 1.73 and 2 at 1.74 Å), 4 Si at 2.91 to 3.11 Å and 4 Yb at 3.08 to 3.19 Å [SiN₄ tetrahedron, angles 104 to 120°]", "Si2 and Si5": "4 N at 1.67 to 1.79 Å [SiN₄ tetrahedron, angles 101 to 115°]", "Si3": "4 N (1 at 1.70, 1 at 1.74 and 2 at 1.78 Å) [SiN₄ tetrahedron, angles 102 to 117°]", "Si4": "4 N at 1.68 to 1.76 Å, 7 Si at 2.83 to 3.13 Å and 1 Yb at 3.08 Å [SiN₄ tetrahedron, angles 105 to 115°]", "N1 and N7": "2 Si at 1.67 to 1.73 Å (124 to 131° apart) and 3 Yb (2 at 2.32 to 2.57 and 1 at 2.96 to 3.12 Å)", "N2 and N8": "2 Si at 1.70 to 1.74 Å (116 to 124° apart) and 2 Yb at 2.35 to 2.64 Å", "N3": "3 Si (1 at 1.74, 1 at 1.75 and 1 at 1.78 Å) and 2 Yb at 3.04 and 3.10 Å", "N4": "3 Si (2 at 1.73 and 1 at 1.74 Å)", "N5 and N6": "3 Si at 1.74 to 1.79 Å and 1 Yb at 2.63 to 2.88 Å"}, "lowest_mixture_of_other_formulas": [{"formula": "Si3N4", "space_group": "P6_3/m", "share_of_atoms": 0.6, "formation_energy_eV_per_atom": -1.283, "structure_is_from": "the Materials Project"}, {"formula": "Yb2SiN3", "space_group": "Cmce", "share_of_atoms": 0.381, "formation_energy_eV_per_atom": -1.574, "structure_is_by_analogy": true}, {"formula": "YbSi2", "space_group": "I4_1/amd", "share_of_atoms": 0.019, "formation_energy_eV_per_atom": -0.557, "structure_is_from": "the Materials Project"}], "energy_above_that_mixture_meV_per_atom": 1}, "structure": {"cell": {"a": 14.369, "b": 5.596, "c": 9.671, "beta": 112.22}, "sites": [["Yb", "4a", 0, 0.2354, 0], ["Yb", "4a", 0.109, 0.2462, 0.6986], ["Si", "4a", 0.0564, 0.1973, 0.3513], ["Si", "4a", 0.2535, 0.0035, 0.0607], ["Si", "4a", 0.2543, 0.2902, 0.3145], ["Si", "4a", 0.3543, 0.4985, 0.1239], ["Si", "4a", 0.3611, 0.2081, 0.8664], ["N", "4a", 0.128, 0.0113, 0.4944], ["N", "4a", 0.1295, 0.3438, 0.2693], ["N", "4a", 0.2929, 0.0156, 0.4119], ["N", "4a", 0.2943, 0.2588, 0.1669], ["N", "4a", 0.3028, 0.2469, 0.6736], ["N", "4a", 0.333, 0.4873, 0.9327], ["N", "4a", 0.4798, 0.4966, 0.7166], ["N", "4a", 0.4857, 0.1391, 0.9296]], "relaxed_in": "r²SCAN", "before_relaxation": {"source": "a guess, made by putting other elements into another crystal's structure, and relaxing or resizing it with learned potentials", "space_group": "Cc", "cell": {"a": 14.334, "b": 5.595, "c": 9.681, "beta": 112.04}, "sites": [["Yb", "4a", 0, 0.2344, 0], ["Yb", "4a", 0.1076, 0.2492, 0.6962], ["Si", "4a", 0.0566, 0.198, 0.3523], ["Si", "4a", 0.2535, 0.0023, 0.0625], ["Si", "4a", 0.2548, 0.2891, 0.3162], ["Si", "4a", 0.3549, 0.4976, 0.1254], ["Si", "4a", 0.3604, 0.209, 0.8672], ["N", "4a", 0.1276, 0.0157, 0.4978], ["N", "4a", 0.1298, 0.346, 0.2709], ["N", "4a", 0.2916, 0.0139, 0.4124], ["N", "4a", 0.2944, 0.2577, 0.1681], ["N", "4a", 0.3033, 0.2477, 0.675], ["N", "4a", 0.3341, 0.4889, 0.9347], ["N", "4a", 0.4809, 0.4989, 0.7186], ["N", "4a", 0.4852, 0.1373, 0.9298]]}}, "notes_on_the_results": {"notes": ["With a gap as narrow as this crystal's, r²SCAN can put the wrong valley lowest, as it does in Ge.", "Through its 9 N, each Yb shares faces with 1 Yb and 2 Si, edges with 2 Yb and 5 Si, and corners with 6 Yb and 5 Si. Through its 4 N, Si1 shares faces with 2 Yb, edges with 2 Yb, and corners with 2 Yb and 4 Si (Si–N–Si 116 to 131°). Through their 4 N, Si2 and Si4 each share edges with 2 Yb, and corners with 3 Yb and 7 Si (Si–N–Si 108 to 131°). Through their 4 N, Si3 and Si5 each share a face with 1 Yb, edges with 2 Yb, and corners with 1 Yb and 7 Si (Si–N–Si 108 to 125°).", "Learned potentials relaxed some other structures of this formula and put them higher, and DFT didn't calculate them, so one may still be lower. The nearest is in space group Pmn2_1, and is estimated to lie about 35 meV per atom higher.", "The relaxed crystal is itself among the listed phases, one built by analogy with a form of Ca₂Si₅N₈.", "No moments survive from a start with parallel spins.", "The band gap is indirect, from the zone-boundary point k = (1, 0, 0) to Γ. The least direct gap lies at Γ. r²SCAN puts ytterbium's filled 4f states too high, so the real gap may be much wider than r²SCAN's. Here k is in the reciprocal axes of the conventional cell."]}, "run_times": {"relaxation_and_ground_state": ["The learned potential PET-MAD, first guess at the structure, which DFT may not use (30 atoms): 20 s on 4 vCPUs (AMD EPYC).", "Our DFT code, r²SCAN single point, 5 runs (30 atoms): from 15 s (60 k-points, light settings) to 34 s (160 k-points) on 16 vCPUs, summing to 1.8 min.", "Our DFT code, r²SCAN single point (30 atoms, 36 k-points): 47 s on 4 vCPUs (Intel Xeon).", "Our DFT code, r²SCAN relaxation (30 atoms, 60 k-points, 6 steps): 57 s on 16 vCPUs (Intel Xeon).", "Our DFT code, r²SCAN single point with band energies, 2 runs (30 atoms, 72 k-points): 27 s (bands at 10 k-points) and 1.8 min (bands at 113 k-points) on 16 vCPUs (Intel Xeon).", "Our DFT code, r²SCAN+SOC single point with band energies, 2 runs (30 atoms, 36 k-points): 52 s (bands at 11 k-points) and 1.8 min (with a search for the band edges over many further k-points) on 16 vCPUs (Intel Xeon).", "Together these used 2.1 vCPU-hours."]}}